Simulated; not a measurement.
{"formula": "CaRu4As12", "space_group": "Im-3", "property": "electric field gradients and quadrupole couplings", "method": {"name": "r²SCAN", "program": "dft", "known_error": "In our tests on 74 crystals, 83 quadrupole couplings of various elements lay typically 10% from the measured ones, and within 25% four times in five, though small ones can be far off."}, "notes": ["The gradients are for atoms at rest. Vzz is the tensor's principal value of largest size. A coupling is the size of eQVzz/h, for the isotope's tabulated quadrupole moment Q (Stone, IAEA, INDC(NDS)-0833, 2021)."], "caution": "Some of these results are doubtful; see the notes after them.", "values": {"sites": {"Ca": {"Vzz_1e21_V_per_m2": 0.0}, "Ru": {"Vzz_1e21_V_per_m2": 8.06, "asymmetry": 0.0, "isotope": "101Ru", "quadrupole_coupling_size_MHz": 89.6, "highest_NQR_line_MHz": 26.9}, "As": {"Vzz_1e21_V_per_m2": -13.4, "asymmetry": 0.54, "Vzz_axis": "along ⟨100⟩", "isotope": "75As", "quadrupole_coupling_size_MHz": 100, "highest_NQR_line_MHz": 52.6}}}, "structure": {"cell": {"a": 8.532}, "sites": [["Ca", "2a", 0, 0, 0], ["Ru", "8c", 0.25, 0.25, 0.25], ["As", "24g", 0, 0.1492, 0.351]], "relaxed_in": "r²SCAN", "starting_structure": "a calculated one from the Alexandria database"}, "ground_state": {"method": "r²SCAN", "program": "dft", "energy_above_hull_meV_per_atom": 23, "magnetic_order": "none"}, "notes_on_the_results": {"notes": ["By Löwdin's projections, As's p orbital along the axis of Vzz holds 1.23 electrons, and the two across it 1.06 each on average. These counts move charge from anions to cations, so they compare only between sites with like neighbours, and to about 0.03 electron. In our tests an imbalance of under 0.2 electron followed the gradient poorly.", "At Ru, a coarser mesh of k-points may change the gradient by up to a quarter, or by 0.04 × 10²¹ V/m² where it is small."]}, "run_times": {"this_property": ["r²SCAN single point with electric field gradients (17 atoms, 9×9×9 k-mesh): 9 s on 16 vCPUs (AMD EPYC).", "r²SCAN single point with electric field gradients (17 atoms, 256 k-points): 20 s on 4 vCPUs (AMD EPYC).", "r²SCAN single point (17 atoms, 256 k-points): 35 s on 4 vCPUs (Intel Xeon).", "Together these used 6.1 vCPU-minutes."]}}